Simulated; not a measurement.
{"material": "amorphous SiO₂ on Ge₇Sn", "family": "amorphous insulators on silicon, germanium and other cubic channels", "design": {"channel": "Ge7Sn", "host": "Si", "guest": null, "share": 0.3, "nitrogen": 0}, "what": "band alignment of amorphous SiO₂ and Ge₇Sn(001), as the mean of 10 stacks", "method": "A stack is periodic, with two abrupt interfaces on Ge₇Sn(001), and has no native oxide, interlayer, hydrogen or fixed charge. The insulator has just enough extra anions to take the electrons of the faces' cut bonds. The channel is an unstrained, ordered cell of eight atoms, and not a random alloy. The insulator was melted and quenched between the faces by the learned potential PET-MAD, with every mass set to 25 u, under restraints that keep the channel whole, its back bonds free of anions, the anions apart and the film unpolarised. Then r²SCAN relaxed it for up to about eight steps at one k-point, with the channel's inner planes held, and lined up the two sides by the potentials at their atoms. The insulator's edges are medians over 6 cells of the glass alone, which PET-MAD quenched and r²SCAN relaxed. They are from PBE0 with 1/ε∞ of exact exchange, in one snapshot of PET-MAD's zero-point and 300 K vibrations. The channel's edges are HSE06's at r²SCAN's lattice, with the valence edge raised as spin–orbit coupling raises r²SCAN's. The code is our DFT code, but for the channel's lattice and spin–orbit shift and the glass's ε∞, which are VASP's. The optical permittivity is from r²SCAN in VASP.", "check_against_measurements": {"summary": "This method failed its check, against internal photoemission from one group on 12 channels and photoemission from seven groups on silicon. Between channels, a change in the insulator's conduction edge over the channel's valence edge was 0.68 eV off (root mean square), where 0.5 was allowed and predicting no change gives 0.70. A change of insulator was 0.69 eV off for electrons, against 0.64, and 0.87 for holes, against 0.92. Without silica, both were about twice as far off as predicting no change. Against internal photoemission, the conduction edges of insulators other than silica lay 0.5 eV too low on silicon, on average, and 0.5 eV too high on germanium. Barriers for holes were 0.7 eV too high on average, and Al₂O₃'s and HfO₂'s on silicon 0.9 to 2.3 eV too high. Nine of the alloy channels weren't compared, SiGe among them. The channel's gap, which the barrier for electrons subtracts, is unchecked, as are the density, the permittivity and the bonds.", "properties": {}}, "caveats": ["The potential feels no long-range field, and it sets where the ions near the interface end up, and so the interface's dipole. Melting eight pairs again in r²SCAN moved their mean barriers by up to 0.7 eV, and the standard errors leave that out.", "A stack has a gap if r²SCAN gives it over 0.3 eV at its one k-point. The others are averaged in, and the mean is unsound if they are the majority.", "By our own rule, a cell is partly crystallised if its cations' strongest Bragg peak is over half a perfect crystal's. Glassy ones have 0.15 to 0.4 of it, and some lie between.", "The hybrid's gaps of these glasses can miss those of real films by about 2 eV either way. Silica's is 9.9 eV against a measured 8.9 (Afanas'ev and Stesmans, 2000)."], "caution": "Some of these results are doubtful; see the notes after them.", "percent_of_stacks_with_a_gap": 50.0, "channel_gap_ev": 0.019, "values": {"electron_barrier_ev": 4.811, "hole_barrier_ev": 5.0, "insulator_gap_ev": 9.83, "density_g_cm3": 2.308, "optical_permittivity": 2.179}, "standard_errors_of_sampling": {"electron_barrier_ev": 0.306, "hole_barrier_ev": 0.296, "insulator_gap_ev": 0.192, "density_g_cm3": 0.033, "optical_permittivity": 0.02}, "standard_deviation_between_stacks_ev": 0.867, "with_the_glass_edges_from": {"r2scan": {"electron_barrier_ev": 3.608, "hole_barrier_ev": 2.511}, "hse06": {"electron_barrier_ev": 3.839, "hole_barrier_ev": 3.402}, "dielectric_dependent_pbe0_at_rest": {"electron_barrier_ev": 4.93, "hole_barrier_ev": 5.257}}, "partly_crystallised_but_counted_with_the_rest": {"stacks": "0 of 10", "cells_of_the_glass": "0 of 6"}, "definitions": "The barrier for holes is the channel's valence edge less the insulator's, and that for electrons is the insulator's conduction edge less the channel's. By our own rule, the glass's valence edge passes over one filled level for every 20 anions, which in oxides usually puts it 0.2 to 0.7 eV under the highest, and with nitrogen can put it further. Its conduction edge passes over up to as many empty levels that are spread over fewer than ten atoms.", "notes_on_the_results": {"caveats": ["The channel has next to no gap in this calculation, and any that the real one has would lower the barrier for electrons."]}, "run_times": ["r²SCAN and HSE06 on the channel's crystal in our DFT code (8 atoms): 55 s on 16 vCPUs (Intel Xeon).", "melt, quench and vibrations of the glass with PET-MAD, 6 runs (117 atoms): 2,438 to 2,602 s each on 4 vCPUs (AMD EPYC).", "r²SCAN relaxation of the glass in our DFT code, 6 runs (117 atoms): 114 to 294 s each on 16 vCPUs (AMD EPYC, Intel Xeon).", "levels of the glass in our DFT code, once with HSE06 and twice with dielectric-dependent PBE0, 6 runs (117 atoms): 205 to 374 s each on 16 vCPUs (AMD EPYC, Intel Xeon).", "melt and quench of the insulator on the channel with PET-MAD, 10 runs (251 atoms): 525 to 2,206 s each on 16 vCPUs (AMD EPYC, Intel Xeon).", "r²SCAN relaxation of the stack in our DFT code, 10 runs (251 atoms): 273 to 662 s each on 16 vCPUs (AMD EPYC, Intel Xeon)."]}